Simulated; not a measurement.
{"formula": "Mo3Ga", "space_group": "Pm-3n", "property": "relaxed structure and ground state", "method": {"name": "rVV10", "program": "VASP 6.6.1", "in_general": "The crystal is relaxed with density functional theory in VASP, a plane-wave PAW code, using rVV10, a nonlocal van der Waals functional, with spin. DFT starts from a learned potential's guess (PET-MAD or PET-OMat) where that lies near the starting structure, and from the starting structure too where the guess goes far. A few collinear magnetic orders are tried wherever a moment survives, and the relaxation keeps the starting symmetry unless such an order lowers it. All this is at 0 K, for perfectly ordered crystals, without zero-point energy, spin–orbit coupling or a Hubbard U. VASP gives the energies, forces and stresses, and our own optimiser moves the atoms and the cell, with the stress corrected for the finite cutoff."}, "structure": {"cell": {"a": 5.003}, "sites": [["Mo", "6c", 0.25, 0, 0.5], ["Ga", "2a", 0, 0, 0]], "relaxed_in": "rVV10", "starting_structure": "a measured one from the Crystallography Open Database", "before_relaxation": {"space_group": "Pm-3n", "cell": {"a": 4.945}, "sites": [["Mo", "6c", 0.25, 0, 0.5], ["Ga", "2a", 0, 0, 0]]}}, "values": {"volume_Å3_per_atom": 15.65, "density_g_per_cm3": 9.48, "formation_energy_eV_per_atom": -0.116, "band_gap_eV": 0.0, "magnetic_order": "none"}, "measured": ["Measured at 300 K: a = 4.945 Å (Routledge et al., Chemistry of Materials, 2021; COD 4003990). The relaxed volume is 3.6% larger."], "notes_on_the_results": {"notes": ["Relaxed Mo₃Ga: space group Pm-3n, 8 atoms in the primitive cell, 15.65 Å³ per atom, 9.48 g/cm³", "Neighbours: Mo has 10 Mo (2 at 2.50 and 8 at 3.06 Å) and 4 Ga at 2.80 Å. Ga has 12 Mo at 2.80 Å [icosahedron].", "Formation energy: −0.116 eV per atom, from bcc Mo (space group Im-3m) and α-Ga (space group Cmce).", "Magnetism: no moments. No lower state came from starting with parallel spins.", "Band gap (rVV10): none, so it is a metal. The density of states at the Fermi level, averaged over about 0.1 eV, is 0.49 per eV per atom."]}, "run_times": {"this_calculation": ["VASP, rVV10 single point, 4 runs (8 atoms): from 31 s (256 k-points, light settings) to 55 s (500 k-points) on 16 vCPUs (AMD EPYC), summing to 3.0 min.", "The learned potential PET-OMat, finite-difference Hessian to precondition DFT's relaxation (8 atoms): 10 s on 4 vCPUs (AMD EPYC).", "VASP, rVV10 relaxation (8 atoms, 256 k-points, 3 steps): 1.9 min on 16 vCPUs (AMD EPYC).", "VASP, rVV10 single point with band energies (8 atoms, 500 k-points, bands at 44 k-points): 83 s on 16 vCPUs (AMD EPYC).", "Together these used 1.7 vCPU-hours."]}}